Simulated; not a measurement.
{"formula": "VAlB", "space_group": "Cmcm", "property": "magnetic ground state among collinear orders", "method": {"name": "r²SCAN", "program": "dft", "known_error": "On metals of V to Ni other than oxides and halides in our tests, it told rightly whether a magnet has a net moment or is an antiferromagnet in 82 of 96, made strong magnets' net moments 14% too large on average, and gave moments to 13 of 22 that have no magnetic order. Its competing phases and elements may have used any of our builds. Put on one zero, their energies agreed within 0.13 meV per atom in nine of ten, but about one magnetic run in fifty ended in another state."}, "notes": ["The moments are spins alone, and a site's is that within a sphere whose radius is about 0.4 of its atom's shortest bond.", "Moments that are too large can reverse the polarisation's sign, as they do in iron.", "In our tests r²SCAN made most magnetic metals' net moments too large, a few by over half. A weak moment can be several times too large, and even a large one may not be real."], "caution": "Some of these results are doubtful; see the notes after them.", "values": {"magnetic_order": "ferromagnetic", "kind_of_order_is_decided_in_this_method": false, "net_moment_μB_per_formula_unit": 0.24, "magnetisation_T": 0.085, "site_moments_μB": {"V": 0.2}, "spin_polarisation_at_fermi_level_percent": -30, "list_of_orders": [{"order": "spins opposed in all of the V–V pairs at 5.16 Å", "energy_meV_per_magnetic_atom": -0.5}, {"order": "parallel spins", "energy_meV_per_magnetic_atom": 0}, {"order": "no moments", "energy_meV_per_magnetic_atom": 1.5}]}, "structure": {"cell": {"a": 3.075, "b": 14.08, "c": 3.002}, "sites": [["V", "4c", 0, 0.0834, 0.25], ["Al", "4c", 0, 0.3063, 0.25], ["B", "4c", 0, 0.4677, 0.25]], "relaxed_in": "r²SCAN", "starting_structure": "a calculated one from the Alexandria database"}, "ground_state": {"method": "r²SCAN", "program": "dft", "energy_above_hull_meV_per_atom": 45}, "notes_on_the_results": {"notes": ["By their coarse meshes of k-points, the list's energies can be several meV off.", "The polarisation is averaged over about 0.1 eV, and is negative since it favours the minority spin.", "The magnetic order is undecided, since the lowest states are too close to rank with confidence. The values are for one of them. DFT often gives a metal weak moments that the real one lacks, so this one's may not be real.", "This is the lowest state found from ten collinear starts. The list's distances and energies, per V, are from rougher runs with fewer k-points, on the structure relaxed from parallel spins. With the full k-points, and relaxed only where that promised a gain, the best other state lies 0.3 meV per V higher."]}}